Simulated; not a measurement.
{"formula": "LaAu3Zn9", "space_group": "C2/m", "property": "electric field gradients and quadrupole couplings", "method": {"name": "r²SCAN", "program": "dft", "known_error": "These runs use's own PAW data, which differ from the ground state's."}, "notes": ["The gradients are for atoms at rest. Vzz is the tensor's principal value of largest size. A coupling is the size of eQVzz/h, for the isotope's tabulated quadrupole moment Q (Stone, IAEA, INDC(NDS)-0833, 2021). A site's number counts its element's sites in the structure's order.", "Spin–orbit coupling is left out, which can move the gradients at and beside Au. In our tests it moved some heavy elements' by next to nothing, and Bi's in Bi₂Se₃ by over half."], "caution": "Some of these results are doubtful; see the notes after them.", "values": {"sites": {"La": {"Vzz_1e21_V_per_m2": 6.71, "asymmetry": 0.23, "isotope": "139La", "quadrupole_coupling_size_MHz": 33.4, "highest_NQR_line_MHz": 7.12}, "Au1": {"Vzz_1e21_V_per_m2": -5.41, "asymmetry": 0.22, "Vzz_axis": "at 54° to its shortest bond (to Zn)", "isotope": "197Au", "quadrupole_coupling_size_MHz": 71.5, "highest_NQR_line_MHz": 36.0}, "Au2": {"Vzz_1e21_V_per_m2": 11.8, "asymmetry": 0.91, "Vzz_axis": "at 61° to its shortest bond (to Zn)", "isotope": "197Au", "quadrupole_coupling_size_MHz": 155, "highest_NQR_line_MHz": 87.9}, "Zn1": {"Vzz_1e21_V_per_m2": 2.02, "asymmetry": 0.83, "isotope": "67Zn", "quadrupole_coupling_size_MHz": 5.96, "highest_NQR_line_MHz": 1.62}, "Zn2": {"Vzz_1e21_V_per_m2": -3.29, "asymmetry": 0.89, "isotope": "67Zn", "quadrupole_coupling_size_MHz": 9.71, "highest_NQR_line_MHz": 2.61}, "Zn3": {"Vzz_1e21_V_per_m2": 3.83, "asymmetry": 0.67, "isotope": "67Zn", "quadrupole_coupling_size_MHz": 11.3, "highest_NQR_line_MHz": 3.16}}}, "structure": {"cell": {"a": 5.37, "b": 12.814, "c": 6.924, "beta": 112.94}, "sites": [["La", "2a", 0, 0, 0], ["Au", "2c", 0, 0, 0.5], ["Au", "4e", 0.25, 0.25, 0], ["Zn", "2d", 0, 0.5, 0.5], ["Zn", "8j", 0.1055, 0.3903, 0.2243], ["Zn", "8j", 0.1962, 0.1786, 0.3625]], "relaxed_in": "r²SCAN", "starting_structure": "a calculated one from the Alexandria database"}, "ground_state": {"method": "r²SCAN", "program": "dft", "energy_above_hull_meV_per_atom": 99, "magnetic_order": "none"}, "notes_on_the_results": {"notes": ["At Au1, a coarser mesh of k-points changes the gradient by 5%.", "By Löwdin's projections in the DFT code, Au1's d orbitals hold 9.74 electrons, and dxy + dx²−y² − (dxz + dyz)/2 − dz² is +0.01, with z along the axis of Vzz; Au2's d orbitals hold 9.73 electrons, and dxy + dx²−y² − (dxz + dyz)/2 − dz² is −0.04, with z along the axis of Vzz. These counts move charge from anions to cations, so they compare only between sites with like neighbours, and to about 0.03 electron. A positive imbalance makes Vzz more positive, but uneven p orbitals, which aren't counted, often outweigh it.", "The gradient at Au1 and Au2 is less sure than the known error says. Those of linear gold(I) were 11 to 38% too small, and those of square-planar gold(III) up to 1.9 mm/s off, most of all where the measured one is near zero.", "At La, Zn1, Zn2 and Zn3, a coarser mesh of k-points may change the gradient by up to a quarter, or by 0.04 × 10²¹ V/m² where it is small.", "Where the asymmetry is near 1, Vzz's sign and axis say little."]}, "run_times": {"this_property": ["r²SCAN single point with electric field gradients (13 atoms, 900 k-points): 48 s on 16 vCPUs (Intel Xeon).", "r²SCAN single point with electric field gradients on a coarser k-mesh as a check (13 atoms, 384 k-points): 87 s on 4 vCPUs (Intel Xeon).", "r²SCAN single point (13 atoms, 384 k-points): 42 s on 16 vCPUs (Intel Xeon).", "Together these used 30 vCPU-minutes."]}}